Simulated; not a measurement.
{"formula": "CuUCl6", "space_group": "C2/m", "property": "effective masses", "method": {"name": "r²SCAN+rVV10 without spin–orbit coupling or phonons, as the bare bands' conductivity masses, averaged over each edge's carriers at 300 K", "program": "The DFT code and BoltzTraP2 26.3.1", "known_error": "We have no test on magnets or on f bands, whose masses depend strongly on the functional."}, "notes": ["A carrier's mass is the harmonic mean over directions.", "The distance to the next band is the least at one k-point, among the states within 0.1 eV of the edge.", "A density-of-states mass is that of one band with both spins which would hold as many carriers.", "The moments are held in their order, which a real crystal may have lost at 300 K. Another order, even of nearly the same energy, can halve or double a heavy mass.", "Values are capped at 50 mₑ. A heavier mass is only rough, and the interpolation's noise can make it far too light.", "In reality an actinide's 5f bands are much changed by spin–orbit coupling and by correlation, which are left out, so the figures for any edge that is made of them are only a rough guide.", "Coordinates of k are in the reciprocal axes of the conventional cell.", "The remaining notes are on the crystal's structure and ground state.", "r²SCAN binds monovalent Cu in halides too weakly against divalent Cu and the metal, by 0.3 to 0.5 eV for each Cu atom in our tests against measurement. So it makes the real CuCl, CuBr and CuI unstable, and halides with less Cu too stable.", "A partly filled 5f shell has several states in r²SCAN, and a calculation can end in one that is up to 0.1 eV per atom above the lowest, with another gap and another ranking of the magnetic orders. In our tests against measurement, r²SCAN bound uranium's fluorides and chlorides too strongly, by 0.06 to 0.24 eV per atom, and most at its highest valences.", "The ground state's moments on uranium are the spins alone, without the orbital moments that spin–orbit coupling brings. The real moments on uranium, and their order, may be quite different, or they may vanish.", "r²SCAN puts the filled 5f levels of uranium too high and the empty ones too low, so the real gap may be much wider than r²SCAN's, as it was by 1.5 to 2 eV in our tests of three dioxides.", "r²SCAN+rVV10 can choose the wrong magnetic order, or give one to a crystal that really has none."], "caution": "Some of these results are doubtful; see the notes after them.", "structure": {"cell": {"a": 6.2, "b": 11.037, "c": 6.201, "beta": 110.31}, "sites": [["Cu", "2a", 0, 0, 0], ["U", "2d", 0, 0.5, 0.5], ["Cl", "4i", 0.2522, 0, 0.7482], ["Cl", "8j", 0.2403, 0.1608, 0.2407]], "relaxed_in": "r²SCAN+rVV10", "starting_structure": "a calculated one from the Alexandria database"}, "values": {"electron_mass_mₑ": 1.7, "electron_masses_by_direction_mₑ": {"along [10−1]": 0.66, "along [101]": 5.1, "along b": "over 50"}, "electron_mass_within_layers_mₑ": 1.2, "electron_density_of_states_mass_mₑ": 3.3, "effective_density_of_conduction_states_at_300_K_per_cm3": 1.5e+20, "conduction_bottom_at": "near k = (0.45, 0, −0.54)", "distance_to_the_next_conduction_band_of_its_spin_eV": 0.09, "distance_to_the_conduction_bottom_of_the_other_spin_eV": 0.49, "hole_mass_mₑ": 2.0, "hole_masses_by_direction_mₑ": {"at 2° from [101]": 0.74, "along b": 9.2, "at 2° from [10−1]": "over 50"}, "hole_mass_within_layers_mₑ": 1.5, "hole_density_of_states_mass_mₑ": 3.6, "effective_density_of_valence_states_at_300_K_per_cm3": 1.7e+20, "valence_top_at": "zone-boundary point k = (0, 1, 0)", "distance_to_the_next_valence_band_of_its_spin_eV": 0.48, "distance_to_the_valence_top_of_the_other_spin_eV": 0.17}, "ground_state": {"method": "r²SCAN+rVV10", "program": "dft", "energy_above_hull_meV_per_atom": 19, "magnetic_order": "ferromagnetic", "kind_of_order_is_decided_in_this_method": false}, "notes_on_the_results": {"notes": ["Electrons, whose edge lies at a point near k = (0.45, 0, −0.54): 0.66 mₑ along [10−1], 5.09 along [101] and 64 along b, with a harmonic mean of 1.74. Within the layers the mass runs from 0.66 mₑ along [10−1] to 5.09 along [101], with a harmonic mean of 1.17. Their density-of-states mass, that of one band with both spins which would hold as many carriers as all their valleys do, is 3.27 mₑ. At the edge's own wavevector, the next band of its spin lies 0.18 eV higher. Among the states within 0.1 eV of the edge, that vertical distance falls to about 0.09 eV. The other spin's edge lies about 0.49 eV higher.", "Holes, whose edge lies at the zone-boundary point k = (0, 1, 0): 0.74 mₑ at 2° from [101], 9.25 along b and 70 at 2° from [10−1], with a harmonic mean of 2.03. Within the layers the mass runs from 0.74 mₑ at 2° from [101] to 70 at 2° from [10−1], with a harmonic mean of 1.46. Their density-of-states mass, that of one band with both spins which would hold as many carriers as all their valleys do, is 3.64 mₑ. At the edge's own wavevector, the next band of its spin lies 0.59 eV lower. Among the states within 0.1 eV of the edge, that vertical distance falls to about 0.48 eV. The other spin's edge lies about 0.17 eV lower.", "The gap of these bands, 0.48 eV, is well under HSE06's, 1.60, so their edges may be other states than the real ones, or have other shapes.", "The remaining notes are on the crystal's structure and ground state.", "Another structure of this formula, one built by analogy with a form of RbUCl₆, in space group Cm, lies 18 meV per atom below the crystal.", "The magnetic order is undecided, since the lowest states are too close to rank with confidence."]}, "run_times": {"this_property": ["r²SCAN+rVV10 single point with band energies, 5 runs (8 atoms, 216 k-points, spin-polarised): from 12 s (bands at 263 k-points) to 31 s (bands at 320 k-points) on 16 vCPUs (AMD EPYC), summing to 95 s.", "BoltzTraP2, band interpolation and Boltzmann transport (8 atoms, 8 bands, 605 irreducible k-points): 7 s on 4 vCPUs (AMD EPYC).", "Together these used 26 vCPU-minutes."]}}